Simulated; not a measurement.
{"formula": "VNi4Ir", "space_group": "Cmcm", "property": "relaxed structure and formation energy", "method": {"name": "r²SCAN", "program": "dft", "known_error": "On magnetic metals in our tests, it missed measured formation enthalpies by 0.08 eV per atom and volumes by 2% on average. Its competing phases and elements may have used any of our builds. Put on one zero, their energies agreed within 0.13 meV per atom in nine of ten, but about one magnetic run in fifty ended in another state."}, "notes": ["A learned potential took the relaxation's first steps, and DFT finished it. No distortion of lower symmetry was looked for, except any that an order of spins or orbitals brings, so the crystal may be unstable against one.", "The values with spin–orbit coupling rest on a further run, with no atom moved and the spins started along c. All the others leave it out.", "The hull is built from a list of measured and predicted phases of these elements, in the same method. Most of those were relaxed by a learned potential and then loosely by DFT, which in a few left the potential's cell as it was.", "In our tests the cohesive energies of 22 transition metals missed by 0.4 eV per atom on average, and a compound carries its elements' errors in proportion.", "The states at the Fermi level are averaged over about 0.1 eV.", "A label such as Ni1 counts that element's sites, in the structure's order.", "The formation energy is relative to bcc V, ferromagnetic fcc Ni and fcc Ir.", "Our list of phases has no other structure of this formula, so none was compared."], "caution": "Some of these results are doubtful; see the notes after them.", "structure": {"cell": {"a": 4.915, "b": 13.95, "c": 4.008}, "sites": [["V", "4c", 0, 0.1236, 0.25], ["Ni", "8g", 0.2487, 0.4586, 0.25], ["Ni", "8g", 0.2498, 0.2923, 0.25], ["Ir", "4c", 0, 0.6255, 0.25]], "relaxed_in": "r²SCAN", "before_relaxation": {"source": "a calculated one from the Alexandria database", "space_group": "Cmcm", "cell": {"a": 4.97, "b": 14.088, "c": 4.043}, "sites": [["V", "4c", 0, 0.1233, 0.25], ["Ni", "8g", 0.2488, 0.4584, 0.25], ["Ni", "8g", 0.2499, 0.2921, 0.25], ["Ir", "4c", 0, 0.6257, 0.25]]}}, "values": {"formation_energy_eV_per_atom": -0.149, "energy_above_hull_meV_per_atom": 73, "cohesive_energy_eV_per_atom": 5.22, "band_gap_eV": 0.0, "states_at_fermi_level_per_eV_per_atom": 0.72, "unenhanced_sommerfeld_coefficient_mJ_per_K2_per_mol_of_atoms": 1.7, "density_g_per_cm3": 11.55, "volume_Å3_per_atom": 11.45, "magnetic_order": "ferrimagnetic", "kind_of_order_is_decided_in_this_method": false, "net_moment_μB_per_formula_unit": 0.84, "formation_energy_with_spin_orbit_eV_per_atom": -0.153, "band_gap_with_spin_orbit_eV": 0.0, "states_at_fermi_level_with_spin_orbit_per_eV_per_atom": 0.73, "dimensions_of_bonding": 3, "is_polar": false, "nearest_neighbours_Å": {"Ni–Ni": 2.31, "V–Ir": 2.46}, "neighbours": {"V": "2 Ir at 2.46 Å and 12 Ni at 2.61 to 2.65 Å", "Ni1": "5 Ni at 2.31 to 2.47 Å, 3 V (1 at 2.61 and 2 at 2.62 Å) and 3 Ir (2 at 2.62 and 1 at 2.63 Å)", "Ni2": "5 Ni (3 at 2.32 and 2 at 2.46 Å), 3 Ir (2 at 2.62 and 1 at 2.63 Å) and 3 V (2 at 2.63 and 1 at 2.65 Å)", "Ir": "2 V at 2.46 Å and 12 Ni (8 at 2.62 and 4 at 2.63 Å)"}, "shortest_distances_of_other_pairs_Å": {"V–V": 3.99}, "lowest_mixture_of_other_formulas": [{"formula": "VNi3", "space_group": "I4/mmm", "share_of_atoms": 0.444, "formation_energy_eV_per_atom": -0.223, "structure_is_from": "the Materials Project"}, {"formula": "Ni", "share_of_atoms": 0.333}, {"formula": "VIr3", "space_group": "P6_3/mmc", "share_of_atoms": 0.222, "formation_energy_eV_per_atom": -0.554, "structure_is_from": "the Materials Project"}], "energy_above_that_mixture_meV_per_atom": 73}, "notes_on_the_results": {"notes": ["The VIr₃ in the mixture lies 19 meV per atom below a measured form, which is in space group Pm-3m (COD 1538096).", "The magnetic order is undecided, since the lowest states are too close to rank with confidence. DFT often gives a metal weak moments that the real one lacks, so this one's may not be real."]}, "run_times": {"relaxation_and_ground_state": ["The learned potential PET-OMat, first guess at the structure, which DFT may not use (12 atoms): 8 s on 4 vCPUs (Intel Xeon).", "r²SCAN single point (12 atoms, 80 k-points, spin-polarised): 77 s on 4 vCPUs (Intel Xeon).", "r²SCAN single point, 4 runs (12 atoms, 336 k-points, spin-polarised, light settings): 82 s to 6.0 min each on 16 vCPUs (Intel Xeon), summing to 17 min.", "r²SCAN relaxation (12 atoms, 280 k-points, spin-polarised, 5 steps): 24 s on 16 vCPUs (Intel Xeon).", "r²SCAN single point (12 atoms, 336 k-points, light settings): 13 s on 4 vCPUs (Intel Xeon).", "r²SCAN single point, 51 runs (spin-polarised): from 9 s (24 atoms, 168 k-points, light settings) to 64 s (24 atoms, 162 k-points, light settings) on 16 vCPUs, summing to 22 min.", "r²SCAN single point with band energies (12 atoms, 660 k-points, bands at 286 k-points, spin-polarised): 19 s on 16 vCPUs (AMD EPYC).", "r²SCAN single point with density of states (12 atoms, 189 k-points, 1,512-point k-mesh for the density of states, spin-polarised): 9 s on 16 vCPUs (AMD EPYC).", "r²SCAN+SOC single point with density of states (12 atoms, 189 k-points, 1,512-point k-mesh for the density of states): 41 s on 16 vCPUs (AMD EPYC).", "Together these used 11 vCPU-hours."]}}